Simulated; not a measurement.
{"formula": "GdYCBr2", "space_group": "P3m1", "property": "one free layer's structure and bands, and the energy to peel it off the crystal", "method": {"name": "r²SCAN+rVV10, with HSE06 for the gap that is marked so", "program": "dft", "known_error": "Layers with moments or a Hubbard U are all but untested against measurement, and in our tests of r²SCAN+rVV10 on others its exfoliation energies lay within the wide scatter of measurements for three crystals and 35% under the one measurement for a fourth, the gaps of 11 monolayers were on average a fifth narrower than tunnelling spectra give on a substrate (which itself narrows them), and the ionisation energies of three dichalcogenides were within 0.15 eV of the usual values on a substrate, so that with the narrow gaps their affinities came out 0.4 to 0.6 eV too large, while wide-gap BN's ionisation energy was 1.5 eV too small. Those tests were all without HSE06."}, "notes": ["The layer is polar, so its ionisation energies and affinities are for its lower face and then its upper one, by the heights in its structure.", "The layer's values leave out spin–orbit coupling.", "The free layer keeps the order of spins that it has within the crystal, and no other was tried.", "The shortest contact between the crystal's layers is Br–Br.", "The layer was relaxed with about 14 Å of vacuum between its images, keeping its symmetry, and wasn't tested for distortions or unstable vibrations. Its cell is converged to about 0.3% by its stress, with any steps made between relaxations in fixed cells.", "The space group and the ground state are the bulk crystal's, as are the sizes of the errors in the later notes, though their warnings about the method hold for the layer too.", "The remaining notes are on the crystal's structure and ground state.", "r²SCAN+rVV10 can choose the wrong magnetic order, or give one to a crystal that really has none."], "caution": "Some of these results are doubtful; see the notes after them.", "values": {"exfoliation_energy_meV_per_Å2": 14.9, "exfoliation_energy_meV_per_atom": 37, "exfoliation_energy_from_a_better_stacking_meV_per_Å2": 15.2, "layer_band_gap_eV": 0.88, "layer_gap_is_direct": null, "layer_least_direct_gap_within_one_spin_eV": 0.93, "layer_least_direct_gap_at": "M", "layer_band_gap_hse06_eV": 1.32, "layer_ionisation_energy_eV": [5.92, 5.74], "layer_electron_affinity_eV": [5.04, 4.86], "layer_step_in_vacuum_level_eV": 0.18, "layer_magnetic_order": "ferromagnetic", "layer_net_moment_μB_per_formula_unit": 7.0, "layer_thickness_between_outermost_nuclei_Å": 6.55, "layer_strain_when_freed_percent": 0.0, "layer_spacing_in_the_crystal_Å": 9.76, "shortest_contact_between_layers_Å": 3.88}, "structure": {"free_layer": {"layer_group_in_its_standard_setting": "p3m1", "cell": {"a": 3.771, "b": 3.771, "gamma": 120.0}, "columns": ["element", "x", "y", "height_Å", "moment_within_its_sphere_μB"], "atoms": [["Gd", 0.3333, 0.6667, -1.328, 6.96], ["Y", 0.0, 0.0, 1.365, 0.0], ["C", 0.6667, 0.3333, 0.032, -0.09], ["Br", 0.0, 0.0, -3.276, -0.02], ["Br", 0.3333, 0.6667, 3.276, 0.0]], "relaxed_in": "r²SCAN+rVV10"}, "bulk_crystal": {"cell": {"a": 3.771, "c": 9.76}, "sites": [["Gd", "1a", 0, 0, 0], ["Y", "1b", "1/3", "2/3", 0.2758], ["C", "1c", "2/3", "1/3", 0.1389], ["Br", "1a", 0, 0, 0.4711], ["Br", "1b", "1/3", "2/3", 0.8002]], "relaxed_in": "r²SCAN+rVV10", "starting_structure": "a calculated one from the Open Quantum Materials Database"}}, "ground_state": {"method": "r²SCAN+rVV10", "program": "dft", "energy_above_hull_meV_per_atom": 8, "magnetic_order": "ferromagnetic", "kind_of_order_is_decided_in_this_method": false}, "notes_on_the_results": {"notes": ["By an estimate from runs of rigid layers, the crystal would gain 0.3 meV/Å² by sliding its layers to another stacking.", "The layer's gap comes out indirect, with its valence top at Γ and its conduction bottom at M, but by under 0.1 eV, too little for the method to settle.", "In HSE06, by the DFT code, at the same positions and without spin–orbit coupling or a dipole correction, the layer's gap is 1.32 eV. The crystal's gap in HSE06 is 1.25 eV.", "The remaining notes are on the crystal's structure and ground state.", "The magnetic order is undecided, since the lowest states are too close to rank with confidence.", "The gap depends on the order: in r²SCAN+rVV10 and on the same k-points, another state, with opposed spins and no net moment, has a gap that is 0.06 eV wider.", "At its size, the gap in r²SCAN+rVV10 is typically 20 to 40% too narrow, by our tests, and can be under half the real one."]}, "run_times": {"this_property": ["r²SCAN+rVV10 single point, 5 runs (5 atoms, spin-polarised): from 10 s (64 k-points, cell with vacuum) to 54 s (256 k-points) on 4 vCPUs (Intel Xeon), summing to 2.5 min.", "r²SCAN+rVV10 single point (5 atoms, 256 k-points, spin-polarised): 20 s on 16 vCPUs (Intel Xeon).", "r²SCAN+rVV10 relaxation in a fixed cell (5 atoms, 64 k-points, spin-polarised, cell with vacuum, 5 steps): 40 s on 4 vCPUs (Intel Xeon).", "r²SCAN+rVV10 single point with band energies (5 atoms, 64 k-points, bands at 60 k-points, spin-polarised, cell with vacuum): 8 s on 16 vCPUs (AMD EPYC).", "r²SCAN+rVV10 single point with band energies, 2 runs (5 atoms, 64 k-points, spin-polarised, cell with vacuum): 30 s (bands at 11 k-points) and 47 s (bands at 25 k-points) on 4 vCPUs (Intel Xeon).", "HSE06 single point with band energies, 2 runs (5 atoms, spin-polarised): 13 s (72 k-points, bands at 1 k-point) and 26 s (36 k-points, bands at 4 k-points, cell with vacuum) on 16 vCPUs (AMD EPYC).", "PBEsol+U single point, 2 runs (5 atoms, spin-polarised): 10 s (36 k-points) and 11 s (16 k-points, cell with vacuum) on 4 vCPUs (Intel Xeon).", "HSE06 single point, 2 runs (5 atoms, spin-polarised): 11 s (36 k-points, cell with vacuum) and 11 s (72 k-points) on 16 vCPUs (AMD EPYC).", "Together these used 43 vCPU-minutes."]}}